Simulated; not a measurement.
{"formula": "SrCrTi(PO4)3", "space_group": "R3c", "property": "lattice thermal conductivity", "of": {"temperature_K": 300}, "method": {"name": "harmonic phonons by finite displacements in r²SCAN+U", "program": "Our DFT code for the forces and phonopy 4.13 for the interpolation, with our own scripts for the force constants and sums", "known_error": "In our tests of r²SCAN, 11 of 136 crystals with a measured structure had an imaginary mode, and in 7 crystals whose lowest mode was at 20i to 73i cm⁻¹, VASP's lay within 9 cm⁻¹ of it."}, "notes": ["The remaining notes are on the crystal's structure and ground state.", "In our tests on oxides, the gap in r²SCAN with a U missed measured ones by 0.5 eV on average, and was about as often too wide as too narrow.", "r²SCAN+U can choose the wrong magnetic order, or give one to a crystal that really has none."], "caution": "Some of these results are doubtful; see the notes after them.", "structure": {"cell": {"a": 8.474, "c": 22.562}, "sites": [["Sr", "6a", 0, 0, 0.0002], ["Cr", "6a", 0, 0, 0.1467], ["Ti", "6a", 0, 0, 0.3496], ["P", "18b", 0.0012, 0.2869, 0.2477], ["O", "18b", 0.0343, 0.1936, 0.9076], ["O", "18b", 0.0394, 0.2102, 0.1925], ["O", "18b", 0.1632, 0.464, 0.9707], ["O", "18b", 0.164, 0.4778, 0.2561]], "relaxed_in": "r²SCAN+U (U = 1 eV on Cr and 1.4 eV on Ti)", "starting_structure": "a guess, made by putting other elements into a known structure and scaling its cell"}, "values": {"conductivity_W_per_m_K": null}, "ground_state": {"method": "r²SCAN+U", "program": "our DFT code", "energy_above_hull_meV_per_atom": 2, "magnetic_order": "antiferromagnetic"}, "notes_on_the_results": {"notes": ["No conductivity was calculated, since the Boltzmann equation needs every phonon to be real.", "There are imaginary modes at 2 of the 4 wavevectors that were calculated. The lowest calculated mode is 47i cm⁻¹ at Γ. It has 99% of its kinetic energy on O, and moves the atoms mostly perpendicular to c. O moves furthest. So the crystal would distort at 0 K, unless zero-point motion prevents it. Heat can make such a structure stable, which harmonic phonons can't show."]}, "run_times": {"this_property": ["Our DFT code, r²SCAN+U single point, 163 runs (spin-polarised): from 34 s (36 atoms, 4×4×4 k-mesh) to 5.2 min (72 atoms, 32 k-points) on 16 vCPUs, summing to 7.1 h.", "Our DFT code, PBEsol+U single point (36 atoms, 25 k-points, spin-polarised): 40 s on 4 vCPUs (Intel Xeon).", "Our DFT code, PBEsol+U single point (36 atoms, 108 k-points, spin-polarised): 26 s on 16 vCPUs (Intel Xeon).", "Our DFT code, PBEsol+U relaxation (36 atoms, 25 k-points, spin-polarised, 7 steps): 45 s on 16 vCPUs (Intel Xeon).", "Our DFT code, PBEsol+U single point with band energies, 2 runs (36 atoms, 108 k-points, spin-polarised): 49 s (bands at 45 k-points) and 99 s (bands at 40 k-points) on 16 vCPUs (Intel Xeon).", "Our DFT code, PBEsol+U DFPT permittivity and Born charges with their ground state (36 atoms, 50 k-points, further k-points of its own for the field's response, spin-polarised): 1.9 min on 16 vCPUs (Intel Xeon).", "phonopy, phonon spectrum and thermal properties from given force constants (36 atoms): 13 s on 4 vCPUs (AMD EPYC).", "phonopy, phonon density of states from given force constants (36 atoms): 4 s on 4 vCPUs (AMD EPYC).", "Together these used 115 vCPU-hours."]}}